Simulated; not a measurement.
{"material": "KTa₀.₅Sb₀.₅O₃/La₀.₅Y₀.₅Al₀.₂₅In₀.₇₅O₃ on KTa₀.₅Sb₀.₅O₃(001)", "family": "junctions of perovskite oxides", "design": {"substrate": "KTa0.5Sb0.5O3", "face": "001", "first": "KTa0.5Sb0.5O3", "second": "La0.5Y0.5Al0.25In0.75O3"}, "junction": "KTa₀.₅Sb₀.₅O₃/La₀.₅Y₀.₅Al₀.₂₅In₀.₇₅O₃ on KTa₀.₅Sb₀.₅O₃(001)", "structure": "perovskite", "substrate": "KTa₀.₅Sb₀.₅O₃", "face": "(001)", "method": {"program": "dft", "version": "0.2.0 for most permittivities and relaxations of superlattices", "settings": "PAW at 520 eV. Each layer is relaxed in r²SCAN as a strained bulk crystal. Its band edges are those of a dielectric-dependent hybrid, which is PBE0 with its share of exact exchange set once to the inverse of the layer's electronic permittivity in r²SCAN. r²SCAN adds the shifts from a finer k-mesh and from spin–orbit coupling. The potentials at the atoms of an r²SCAN superlattice line up the two layers, whose middles are held while the interfaces relax, and the barriers are the mean of its two interfaces'."}, "check_against_measurements": {"summary": "The barrier for holes was compared with five measured junctions (Schafranek et al., 2011; Treske et al., 2015; Baniecki et al., 2017; Kim et al., 2019; Hoffmann et al., 2026), which are too few for a verdict. Two of the five are photoemission values that their authors think 0.3 and 0.4 eV too small, and two more junctions were left out since laboratories disagree. Its mean error was 0.58 eV in a value, more than the measured values' mean size of 0.34 eV, and 0.43 eV in a change between two junctions, which beats predicting no change (0.73 eV) only through one of the five. Two barriers calculated as 1.1 eV were measured as 0.16 and 0.30 eV, and one calculated as −0.54 eV as 0.15 eV. HSE06, which hadn't been chosen beforehand, did better on the same five, with 0.37 eV in a value and 0.16 eV in a change. The barrier for electrons did worse than predicting no change, with a mean error of 1.2 eV on six junctions, whose values were derived from valence offsets and gaps, or from tunnelling fits that their authors call underestimates (Kim et al., 2017 and 2019; Cho et al., 2021). Alloys and the gaps are unchecked.", "properties": {"barrier for holes": {"bar": "missed, with too few cases, an error in a change of 0.43 eV, against a bar of 0.35 and 0.73 for predicting no change, and an error in a value of 0.58 eV, against a bar of 0.17", "least_change_taken_as_resolved": "0.75 eV"}}, "failed": {"barrier for electrons": "an error in a change of 0.83 eV, against a bar of 0.13 and 0.27 for predicting no change"}}, "warnings": "An alloy is one small ordered cell, the interfaces are undoped, and the atoms don't vibrate. Whether a layer could be grown, or would relax its strain, separate or take another structure, is untested. Each bulk layer keeps a centre of inversion, so a ferroelectric is calculated unpolarised. The superlattice's free planes can polarise. In five junctions with a titanate, barring their moves in the plane changed the r²SCAN line-up by up to 0.05 eV. Relaxed in the DFT code's r²SCAN, eleven alloys' lattice constants lay from 0.1% below to 0.8% above the interpolated ones, so an alloy's strains can be out by that much. Two B cations in equal amounts are in rock-salt order, whose gap may be far from a random alloy's. The layers share an AO plane at one interface and a BO₂ plane at the other, and the barriers are the mean of the two. Those planes leave no charge even where the cations' valences differ, so any electron gas is left out.", "definitions": "The barrier for electrons is the second layer's conduction edge less the first's, and that for holes is the first's valence edge less the second's. Of the four methods, the last is the result, and the only one that the check against measurements speaks of. The substrate only sets the lattice in the plane. Strain is positive under tension, against a lattice that in an alloy is interpolated linearly between calculated ones.", "barriers_from_the_first_layer_into_the_second_eV": {"r²SCAN": {"electrons": 0.797, "holes": -0.269}, "HSE06": {"electrons": 0.677, "holes": -0.373}, "dielectric-dependent hybrid": {"electrons": 0.64, "holes": -0.403}, "that hybrid with spin–orbit coupling": {"electrons": 0.652, "holes": -0.405}}, "calculated_alignment": "staggered (type II)", "layers": [{"material": "KTa₀.₅Sb₀.₅O₃", "is_an_ordered_model_of_an_alloy": true, "strains_along_the_cell_vectors_in_the_plane_percent": [0.0, 0.0], "principal_strains_in_the_plane_percent": [0.0, 0.0], "strain_along_the_growth_percent": -0.12, "mean_bonds_A": {"Ta–O": 1.987, "Sb–O": 1.988}, "mean_B_O_B_angles_degrees": {"in the plane": 180.0, "across the plane": 180.0}, "electronic_permittivity_r2scan": 4.19, "share_of_exact_exchange": 0.239, "orbitals_of_the_edges_r2scan": {"valence": {"O 2p": 1.0}, "conduction": {"O 2s": 0.203, "O 2p": 0.144, "Ta 6s": 0.008, "Ta 5d": 0.267, "Sb 5s": 0.375}}, "gap_eV": {"r²SCAN": 3.333, "HSE06": 4.412, "dielectric-dependent hybrid": 5.061, "that hybrid with spin–orbit coupling": 5.05}, "structure_before_relaxing_A": {"symbols": ["O", "O", "O", "O", "O", "O", "O", "O", "O", "O", "O", "O", "Ta", "Sb", "Sb", "Ta", "K", "K", "K", "K"], "cell": [[5.625, 0.0, 0.0], [0.0, 5.625, 0.0], [0.0, 0.0, 7.954]], "positions": [[1.265625, 1.546875, -0.198874], [4.078125, 1.265625, 0.198874], [1.546875, 4.359375, -0.198874], [4.359375, 4.078125, 0.198874], [0.281216, 0.0, 1.9885], [2.531284, 2.8125, 1.9885], [1.265625, 1.546875, 4.175874], [4.078125, 1.265625, 3.778126], [1.546875, 4.359375, 4.175874], [4.359375, 4.078125, 3.778126], [-0.281216, 0.0, 5.9655], [3.093716, 2.8125, 5.9655], [0.0, 0.0, 0.0], [2.8125, 2.8125, 0.0], [0.0, 0.0, 3.977], [2.8125, 2.8125, 3.977], [2.8125, 0.0, 1.9885], [0.0, 2.8125, 1.9885], [2.8125, 0.0, 5.9655], [0.0, 2.8125, 5.9655]]}, "structure_after_relaxing_A": {"symbols": ["O", "O", "O", "O", "O", "O", "O", "O", "O", "O", "O", "O", "Ta", "Sb", "Sb", "Ta", "K", "K", "K", "K"], "cell": [[5.625, 0.0, 0.0], [0.0, 5.625, 0.0], [-0.0003, 0.0, 7.944344]], "positions": [[1.405526, 1.405809, 7.944181], [4.219233, 1.405942, 0.000188], [1.405467, 4.219058, 7.944156], [4.219174, 4.219191, 0.000163], [5.2e-05, -0.000114, 1.985695], [2.812298, 2.812386, 1.986477], [1.406583, 1.406558, 3.97236], [4.218176, 1.406691, 3.972009], [1.406524, 4.218309, 3.972334], [4.218117, 4.218442, 3.971984], [5.624648, 0.000114, 5.958649], [2.812402, 2.812614, 5.957867], [0.0, -0.0, -0.0], [2.8125, 2.8125, 0.0], [-0.00015, -0.0, 3.972172], [2.81235, 2.8125, 3.972172], [2.812256, 0.000111, 1.985956], [9.4e-05, 2.812611, 1.986216], [2.812444, -0.000111, 5.958388], [-0.000394, 2.812389, 5.958128]]}}, {"material": "La₀.₅Y₀.₅Al₀.₂₅In₀.₇₅O₃", "is_an_ordered_model_of_an_alloy": true, "strains_along_the_cell_vectors_in_the_plane_percent": [-0.32, -0.32], "principal_strains_in_the_plane_percent": [-0.32, -0.32], "strain_along_the_growth_percent": 1.68, "mean_bonds_A": {"In–O": 2.158, "Al–O": 1.963}, "mean_B_O_B_angles_degrees": {"in the plane": 143.9, "across the plane": 142.8}, "electronic_permittivity_r2scan": 4.27, "share_of_exact_exchange": 0.234, "orbitals_of_the_edges_r2scan": {"valence": {"O 2p": 0.922, "In 4d": 0.06, "Y 4d": 0.009}, "conduction": {"O 2s": 0.267, "O 2p": 0.141, "In 5s": 0.311, "Al 3s": 0.023, "La 5s": 0.011, "La 6s": 0.134, "La 4f": 0.007, "Y 4s": 0.006, "Y 5s": 0.098}}, "gap_eV": {"r²SCAN": 3.861, "HSE06": 4.716, "dielectric-dependent hybrid": 5.298, "that hybrid with spin–orbit coupling": 5.297}, "structure_before_relaxing_A": {"symbols": ["O", "O", "O", "O", "O", "O", "O", "O", "O", "O", "O", "O", "In", "In", "In", "Al", "La", "Y", "La", "Y"], "cell": [[5.625, 0.0, 0.0], [0.0, 5.625, 0.0], [0.0, 0.0, 7.996314]], "positions": [[1.265625, 1.546875, -0.199893], [4.078125, 1.265625, 0.199893], [1.546875, 4.359375, -0.199893], [4.359375, 4.078125, 0.199893], [0.281271, 0.0, 1.999078], [2.531229, 2.8125, 1.999078], [1.265625, 1.546875, 4.19805], [4.078125, 1.265625, 3.798264], [1.546875, 4.359375, 4.19805], [4.359375, 4.078125, 3.798264], [-0.281271, 0.0, 5.997235], [3.093771, 2.8125, 5.997235], [0.0, 0.0, 0.0], [2.8125, 2.8125, 0.0], [0.0, 0.0, 3.998157], [2.8125, 2.8125, 3.998157], [2.8125, 0.0, 1.999078], [0.0, 2.8125, 1.999078], [2.8125, 0.0, 5.997235], [0.0, 2.8125, 5.997235]]}, "structure_after_relaxing_A": {"symbols": ["O", "O", "O", "O", "O", "O", "O", "O", "O", "O", "O", "O", "In", "In", "In", "Al", "La", "Y", "La", "Y"], "cell": [[5.625, 0.0, 0.0], [0.0, 5.625, 0.0], [-0.045772, 0.06655, 8.11526]], "positions": [[1.012861, 1.825542, 7.473932], [3.857589, 1.067811, 0.418583], [1.721639, 4.623739, 7.696677], [4.566367, 3.866008, 0.641328], [0.535652, 0.370342, 2.046935], [2.111498, 3.003568, 2.185021], [1.199511, 1.794271, 4.499324], [3.871559, 1.303078, 3.615387], [1.70767, 4.388472, 4.499873], [4.379718, 3.897279, 3.615936], [5.043577, -0.303792, 6.068325], [3.46773, 2.687982, 5.930239], [0.0, -0.0, -0.0], [2.8125, 2.8125, -0.0], [-0.022886, 0.033275, 4.05763], [2.789614, 2.845775, 4.05763], [2.855288, -0.265323, 2.075658], [-0.100291, 2.569303, 2.168952], [2.723941, 0.331873, 6.039602], [0.05452, 3.122247, 5.946308]]}}], "superlattice": {"thicknesses_A": {"KTa₀.₅Sb₀.₅O₃": 21.8, "La₀.₅Y₀.₅Al₀.₂₅In₀.₇₅O₃": 26.4}, "atoms_held": [1, 3, 6, 8, 11, 14, 17, 20, 23, 26, 29, 31, 34, 36, 39, 42, 45, 48, 51, 53, 56, 59, 63, 66, 70, 73, 76, 79, 82, 85, 89, 92, 95, 98, 102, 105, 108, 111, 115, 118], "structure_before_relaxing_A": {"symbols": ["O", "O", "O", "O", "O", "O", "O", "O", "O", "O", "O", "O", "O", "O", "O", "O", "O", "O", "O", "O", "O", "O", "O", "O", "O", "O", "O", "O", "O", "O", "O", "O", "O", "Ta", "Ta", "Ta", "Sb", "Sb", "Sb", "Sb", "Sb", "Ta", "Ta", "Ta", "K", "K", "K", "K", "K", "K", "K", "K", "K", "K", "K", "O", "O", "O", "O", "O", "O", "O", "O", "O", "O", "O", "O", "O", "O", "O", "O", "O", "O", "O", "O", "O", "O", "O", "O", "O", "O", "O", "O", "O", "O", "O", "O", "O", "O", "O", "O", "O", "O", "O", "In", "In", "In", "In", "In", "In", "In", "In", "In", "In", "Al", "Al", "Al", "La", "La", "La", "Y", "Y", "Y", "La", "La", "La", "La", "Y", "Y", "Y"], "cell": [[5.625, 0.0, 0.0], [0.0, 5.625, 0.0], [-0.149584, 0.216288, 48.221541]], "positions": [[1.256242, 1.622096, 48.221378], [1.405526, 1.405809, 7.944181], [1.405226, 1.405809, 15.888525], [4.218933, 1.405942, 7.944532], [4.218633, 1.405942, 15.888876], [1.256183, 4.435346, 48.221353], [1.405467, 4.219058, 7.944156], [1.405167, 4.219058, 15.8885], [4.218874, 4.219191, 7.944507], [4.218574, 4.219191, 15.888851], [5.2e-05, 5.624886, 1.985695], [-0.000248, 5.624886, 9.930039], [-0.000548, 5.624886, 17.874383], [2.812298, 2.812386, 1.986477], [2.811998, 2.812386, 9.930821], [2.811698, 2.812386, 17.875165], [1.406583, 1.406558, 3.97236], [1.406283, 1.406558, 11.916704], [1.405983, 1.406558, 19.861048], [4.218176, 1.406691, 3.972009], [4.217876, 1.406691, 11.916353], [4.217576, 1.406691, 19.860697], [1.406524, 4.218309, 3.972334], [1.406224, 4.218309, 11.916678], [1.405924, 4.218309, 19.861022], [4.218117, 4.218442, 3.971984], [4.217817, 4.218442, 11.916328], [4.217517, 4.218442, 19.860672], [-0.000352, 5.625114, 5.958649], [-0.000652, 5.625114, 13.902993], [2.812402, 2.812614, 5.957867], [2.812102, 2.812614, 13.902211], [2.811802, 2.812614, 21.846555], [-0.0, -0.0, 0.0], [-0.0003, 5.625, 7.944344], [-0.0006, 5.625, 15.888688], [2.8122, 2.8125, 7.944344], [2.8119, 2.8125, 15.888688], [-0.00015, 5.625, 3.972172], [-0.00045, 5.625, 11.916516], [-0.00075, 5.625, 19.86086], [2.81235, 2.8125, 3.972172], [2.81205, 2.8125, 11.916516], [2.81175, 2.8125, 19.86086], [2.812256, 5.625111, 1.985956], [2.811956, 5.625111, 9.9303], [2.811656, 5.625111, 17.874644], [9.4e-05, 2.812611, 1.986216], [-0.000206, 2.812611, 9.93056], [-0.000506, 2.812611, 17.874904], [2.812444, 5.624889, 5.958388], [2.812144, 5.624889, 13.902732], [-0.000394, 2.812389, 5.958128], [-0.000694, 2.812389, 13.902472], [-0.000994, 2.812389, 21.846816], [1.046365, 1.77563, 23.234433], [1.000593, 1.84218, 31.349693], [0.954821, 1.90873, 39.464953], [3.845321, 1.084449, 24.294344], [3.799549, 1.150998, 32.409604], [3.753777, 1.217549, 40.524864], [3.857589, 1.067811, 0.418583], [1.755143, 4.573826, 23.457178], [1.709371, 4.640376, 31.572438], [1.663599, 4.706926, 39.687698], [4.554099, 3.882646, 24.517089], [4.508327, 3.949196, 32.632349], [4.462555, 4.015746, 40.747609], [4.566367, 3.866008, 0.641328], [0.523384, 0.38698, 25.922696], [0.477612, 0.45353, 34.037956], [0.43184, 0.52008, 42.153216], [2.09923, 3.020206, 26.060782], [2.053458, 3.086756, 34.176042], [2.007686, 3.153306, 42.291302], [1.187243, 1.810909, 28.375085], [1.141471, 1.877459, 36.490345], [1.095699, 1.944008, 44.605605], [3.859291, 1.319716, 27.491148], [3.813519, 1.386266, 35.606408], [3.767747, 1.452816, 43.721668], [1.695402, 4.40511, 28.375634], [1.64963, 4.47166, 36.490894], [1.603858, 4.53821, 44.606154], [4.36745, 3.913917, 27.491697], [4.321678, 3.980467, 35.606957], [4.275906, 4.047017, 43.722217], [5.077081, 5.271296, 21.828826], [5.031309, 5.337845, 29.944086], [4.985537, 5.404396, 38.059346], [4.939765, 5.470946, 46.174606], [3.455462, 2.704619, 29.806], [3.40969, 2.771169, 37.92126], [3.363918, 2.837719, 46.03652], [-0.012268, 5.641638, 23.875761], [-0.05804, 5.708188, 31.991021], [-0.103812, 5.774738, 40.106281], [2.800232, 2.829138, 23.875761], [2.75446, 2.895688, 31.991021], [2.708688, 2.962238, 40.106281], [2.8125, 2.8125, 0.0], [-0.035154, 5.674912, 27.933391], [-0.080926, 5.741462, 36.048651], [-0.126698, 5.808012, 44.163911], [2.777346, 2.862413, 27.933391], [2.731574, 2.928962, 36.048651], [2.685802, 2.995512, 44.163911], [2.84302, 5.376314, 25.951419], [2.797248, 5.442864, 34.066679], [2.751476, 5.509414, 42.181939], [5.512441, 2.58594, 26.044713], [5.466669, 2.652491, 34.159973], [5.420897, 2.719041, 42.275233], [2.757445, 0.28196, 21.800103], [2.711673, 0.34851, 29.915363], [2.665901, 0.41506, 38.030623], [2.620129, 0.481611, 46.145883], [0.042252, 3.138885, 29.822069], [-0.00352, 3.205435, 37.937329], [-0.049292, 3.271985, 46.052589]]}, "structure_after_relaxing_A": {"symbols": ["O", "O", "O", "O", "O", "O", "O", "O", "O", "O", "O", "O", "O", "O", "O", "O", "O", "O", "O", "O", "O", "O", "O", "O", "O", "O", "O", "O", "O", "O", "O", "O", "O", "Ta", "Ta", "Ta", "Sb", "Sb", "Sb", "Sb", "Sb", "Ta", "Ta", "Ta", "K", "K", "K", "K", "K", "K", "K", "K", "K", "K", "K", "O", "O", "O", "O", "O", "O", "O", "O", "O", "O", "O", "O", "O", "O", "O", "O", "O", "O", "O", "O", "O", "O", "O", "O", "O", "O", "O", "O", "O", "O", "O", "O", "O", "O", "O", "O", "O", "O", "O", "In", "In", "In", "In", "In", "In", "In", "In", "In", "In", "Al", "Al", "Al", "La", "La", "La", "Y", "Y", "Y", "La", "La", "La", "La", "Y", "Y", "Y"], "cell": [[5.625, 0.0, 0.0], [0.0, 5.625, 0.0], [-0.149584, 0.216288, 48.221541]], "positions": [[0.926402, 1.781826, 47.652385], [1.405526, 1.405809, 7.944181], [1.392223, 1.41173, 15.846478], [4.218933, 1.405942, 7.944532], [4.211768, 1.412846, 15.895559], [1.40661, 4.684709, 47.712129], [1.405467, 4.219058, 7.944156], [1.39121, 4.228258, 15.853184], [4.218874, 4.219191, 7.944507], [4.210294, 4.229635, 15.901246], [0.130014, 5.633979, 1.92857], [-0.000248, 5.624886, 9.930039], [0.068105, 5.648016, 17.864551], [2.729574, 2.80213, 2.042354], [2.811998, 2.812386, 9.930821], [2.707264, 2.819951, 17.836113], [1.414966, 1.378703, 4.004835], [1.406283, 1.406558, 11.916704], [1.390546, 1.412642, 20.004647], [4.240217, 1.383793, 3.932919], [4.217876, 1.406691, 11.916353], [4.149134, 1.391504, 19.729708], [1.406182, 4.210931, 4.000872], [1.406224, 4.218309, 11.916678], [1.434965, 4.309913, 19.985176], [4.241086, 4.213381, 3.928088], [4.217817, 4.218442, 11.916328], [4.199299, 4.238426, 19.687918], [-0.012745, 5.618237, 5.963519], [-0.000652, 5.625114, 13.902993], [2.832977, 2.807291, 5.9662], [2.812102, 2.812614, 13.902211], [3.031491, 2.803625, 21.72667], [-0.065815, -0.014817, -0.012035], [-0.0003, 5.625, 7.944344], [-0.00028, 5.633635, 15.868082], [2.8122, 2.8125, 7.944344], [2.799305, 2.820674, 15.874458], [0.014844, 5.610199, 3.986863], [-0.00045, 5.625, 11.916516], [-0.041196, 5.657383, 19.826886], [2.811218, 2.794902, 3.947053], [2.81205, 2.8125, 11.916516], [2.830694, 2.876867, 19.840534], [2.816782, 5.576778, 2.035034], [2.811956, 5.625111, 9.9303], [2.790684, 5.651582, 17.820746], [0.011257, 2.770315, 2.022411], [-0.000206, 2.812611, 9.93056], [-0.010373, 2.82274, 17.839517], [2.820136, 5.616264, 5.965731], [2.812144, 5.624889, 13.902732], [0.001402, 2.806108, 5.964242], [-0.000694, 2.812389, 13.902472], [0.010467, 2.894515, 21.909011], [1.314616, 1.521882, 23.495746], [1.000593, 1.84218, 31.349693], [0.955568, 1.917224, 39.457363], [3.962496, 1.026574, 24.21376], [3.799549, 1.150998, 32.409604], [3.744493, 1.226894, 40.512878], [3.96646, 1.013777, -0.022767], [1.904313, 4.565667, 23.672443], [1.709371, 4.640376, 31.572438], [1.66427, 4.721296, 39.704334], [4.62148, 3.829235, 24.578253], [4.508327, 3.949196, 32.632349], [4.454852, 4.033994, 40.764464], [4.631879, 3.918043, -0.039863], [0.544958, 0.341473, 26.004423], [0.477612, 0.45353, 34.037956], [0.422227, 0.562434, 42.135282], [2.168419, 3.002947, 26.147966], [2.053458, 3.086756, 34.176042], [1.996841, 3.164531, 42.28778], [1.20292, 1.810001, 28.398648], [1.141471, 1.877459, 36.490345], [1.048157, 1.981752, 44.621227], [3.888719, 1.308816, 27.526335], [3.813519, 1.386266, 35.606408], [3.725061, 1.459798, 43.726063], [1.725978, 4.397653, 28.416408], [1.64963, 4.47166, 36.490894], [1.566565, 4.567896, 44.561469], [4.41209, 3.889783, 27.54369], [4.321678, 3.980467, 35.606957], [4.255334, 4.079073, 43.752867], [5.265521, 5.592983, 21.750958], [5.030884, 5.328536, 29.969795], [4.985537, 5.404396, 38.059346], [5.027796, 5.607417, 46.160483], [3.4699, 2.698209, 29.833473], [3.40969, 2.771169, 37.92126], [3.26563, 2.888776, 45.981387], [0.071443, 5.538657, 23.939352], [-0.05804, 5.708188, 31.991021], [-0.110139, 5.791022, 40.098321], [2.84009, 2.77794, 24.036556], [2.75446, 2.895688, 31.991021], [2.706392, 2.971107, 40.099186], [2.828686, 2.827138, -0.069965], [-0.014142, 5.655863, 27.981414], [-0.080926, 5.741462, 36.048651], [-0.133254, 5.841626, 44.128876], [2.82102, 2.864662, 27.979019], [2.731574, 2.928962, 36.048651], [2.631361, 3.013096, 44.154489], [2.883003, 5.390217, 25.96623], [2.797248, 5.442864, 34.066679], [2.738595, 5.521847, 42.161394], [5.597697, 2.551639, 26.122126], [5.466669, 2.652491, 34.159973], [5.408057, 2.753672, 42.300304], [2.74875, 0.230703, 21.984184], [2.722261, 0.348773, 29.929727], [2.665901, 0.41506, 38.030623], [2.619681, 0.460957, 46.081907], [0.053875, 3.137249, 29.832643], [-0.00352, 3.205435, 37.937329], [-0.124339, 3.311563, 46.117347]]}}, "run_times": ["r²SCAN relaxation of a strained layer in the DFT code, 4 runs (20 atoms): 22 to 85 s each on 16 vCPUs (AMD EPYC, Intel Xeon).", "r²SCAN bands and permittivity of a strained layer in the DFT code, 2 runs (20 atoms): 160 to 173 s each on 16 vCPUs (Intel Xeon).", "r²SCAN, HSE06, dielectric-dependent hybrid and spin–orbit levels of a strained layer in the DFT code, 2 runs (20 atoms): 121 to 215 s each on 16 vCPUs (AMD EPYC, Intel Xeon).", "r²SCAN relaxation of the superlattice (120 atoms): 257 s on 16 vCPUs (Intel Xeon)."]}